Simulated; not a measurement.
{"formula": "C14H12F2N6O2S", "space_group": "P-1", "property": "effective masses", "method": {"name": "r²SCAN+rVV10 without spin–orbit coupling or phonons, as the bare bands' conductivity masses, averaged over each edge's carriers at 300 K", "program": "The DFT code and BoltzTraP2 26.3.1"}, "notes": ["A carrier's mass is the harmonic mean over directions.", "The distance to the next band is the least at one k-point, among the states within 0.1 eV of the edge.", "A density-of-states mass gives the effective density of states at 300 K, and can lie under the conductivity mass where a band isn't parabolic.", "Values are capped at 50 mₑ. A heavier mass is only rough, and the interpolation's noise can make it far too light.", "Coordinates of k are in the reciprocal axes of the conventional cell.", "The remaining notes are on the crystal's structure and ground state.", "In a crystal of molecules, the gap in r²SCAN+rVV10 was typically 35 to 45% narrower than by G₀W₀ in our tests."], "values": {"electron_mass_mₑ": 7.8, "electron_masses_by_direction_mₑ": {"at 8° from b": 3.7, "at 5° from a": 9.4, "at 2° from the normal to the ab plane": "over 50"}, "electron_density_of_states_mass_mₑ": 5.5, "effective_density_of_conduction_states_at_300_K_per_cm3": 3.2e+20, "conduction_bottom_at": "zone-boundary point k = (−0.5, 0.5, 0.5)", "distance_to_the_next_conduction_band_eV": 0.15, "hole_mass_mₑ": 14, "hole_masses_by_direction_mₑ": {"at 4° from a": 5.4, "at 7° from b": 41, "normal to the ab plane": "over 50"}, "hole_density_of_states_mass_mₑ": 7.9, "effective_density_of_valence_states_at_300_K_per_cm3": 5.6e+20, "valence_top_at": "zone-boundary point k = (0.5, 0, −0.5)", "distance_to_the_next_valence_band_eV": 0.15}, "structure": {"cell": {"a": 6.696, "b": 7.38, "c": 15.018, "alpha": 96.52, "beta": 96.69, "gamma": 93.17}, "sites": [["C", "2i", 0.0086, 0.2517, 0.0072], ["C", "2i", 0.1009, 0.7269, 0.9171], ["C", "2i", 0.1394, 0.0085, 0.3156], ["C", "2i", 0.1578, 0.457, 0.1629], ["C", "2i", 0.1949, 0.3384, 0.011], ["C", "2i", 0.2119, 0.0184, 0.2293], ["C", "2i", 0.2154, 0.3853, 0.5328], ["C", "2i", 0.2401, 0.4661, 0.4559], ["C", "2i", 0.2473, 0.4839, 0.6187], ["C", "2i", 0.3013, 0.8268, 0.9221], ["C", "2i", 0.2943, 0.652, 0.4639], ["C", "2i", 0.3027, 0.67, 0.6231], ["C", "2i", 0.3245, 0.7572, 0.5479], ["C", "2i", 0.4357, 0.6052, 0.1957], ["H", "2i", 0.0573, 0.8336, 0.0537], ["H", "2i", 0.0088, 0.0896, 0.3206], ["H", "2i", 0.0939, 0.8666, 0.3215], ["H", "2i", 0.1496, 0.4935, 0.7455], ["H", "2i", 0.215, 0.3856, 0.3902], ["H", "2i", 0.2588, 0.0584, 0.3699], ["H", "2i", 0.2795, 0.9686, 0.9105], ["H", "2i", 0.2896, 0.3345, 0.9572], ["H", "2i", 0.3146, 0.714, 0.4035], ["H", "2i", 0.3852, 0.8303, 0.9891], ["H", "2i", 0.3875, 0.7693, 0.8702], ["H", "2i", 0.3628, 0.903, 0.556], ["O", "2i", 0.2427, 0.1904, 0.8086], ["O", "2i", 0.4271, 0.1495, 0.672], ["N", "2i", 0.0271, 0.6229, 0.8408], ["N", "2i", 0.2073, 0.4067, 0.697], ["N", "2i", 0.2701, 0.0261, 0.1603], ["N", "2i", 0.2669, 0.4408, 0.0898], ["N", "2i", 0.2673, 0.5622, 0.2318], ["N", "2i", 0.4464, 0.5381, 0.1106], ["S", "2i", 0.3533, 0.2629, 0.7429], ["F", "2i", 0.1548, 0.2073, 0.5249], ["F", "2i", 0.3318, 0.7662, 0.7058]], "relaxed_in": "r²SCAN+rVV10", "starting_structure": "a measured one from the Crystallography Open Database"}, "ground_state": {"method": "r²SCAN+rVV10", "program": "dft", "energy_above_hull_meV_per_atom": 321, "magnetic_order": "none"}, "notes_on_the_results": {"notes": ["Electrons, whose edge lies at the zone-boundary point k = (−0.5, 0.5, 0.5): 3.68 mₑ at 8° from b, 9.37 at 5° from a and 210 at 2° from the normal to the ab plane, with a harmonic mean of 7.82. Their density-of-states mass, with all bands and valleys, is 5.49 mₑ. At the edge's own wavevector, the next band lies 0.36 eV higher. Among the states within 0.1 eV of the edge, that vertical distance falls to about 0.15 eV.", "Holes, whose edge lies at the zone-boundary point k = (0.5, 0, −0.5): 5.41 mₑ at 4° from a, 41.1 at 7° from b and 420 normal to the ab plane, with a harmonic mean of 14.2. Their density-of-states mass, with all bands and valleys, is 7.90 mₑ. At the edge's own wavevector, the next band lies 0.37 eV lower. Among the states within 0.1 eV of the edge, that vertical distance falls to about 0.15 eV.", "The remaining notes are on the crystal's structure and ground state.", "Its volume ends 8% smaller than in the measured structure from which it began. The calculation leaves out thermal and zero-point expansion."], "on_the_method": {"known_error": "We have no test on crystals of molecules or on bands as narrow as its electrons' and holes', whose masses depend strongly on the functional, and whose real carriers often hop as small polarons."}}, "run_times": {"this_property": ["r²SCAN+rVV10 single point with band energies, 4 runs (74 atoms, 18 k-points): from 18 s (bands at 46 k-points) to 92 s (bands at 252 k-points) on 16 vCPUs, summing to 4.1 min.", "BoltzTraP2, band interpolation and Boltzmann transport (74 atoms, 5 bands, 258 irreducible k-points): 2 s on 4 vCPUs (Intel Xeon).", "Together these used 66 vCPU-minutes."]}}